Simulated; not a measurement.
{"material": "amorphous SiO₂/largely crystalline HfO₂ with an oxide layer of 50% Be and 50% Tm", "family": "dipole layers between amorphous silica and largely crystalline hafnia", "design": {"dopant": "Be", "codopant": "Tm", "share": 50}, "added_cations_1e14_per_cm2": {"Be": 3.63, "Tm": 3.63}, "method": "Learned potentials made this structure. NEP89 quenched the two films, and PET-MAD relaxed them, and then, with every mass set to 25 u, melted the middle of the stack at 5000 K, held it at 3200 K for 4.5 ps, cooled it to 1400 K in 9 ps and then to 100 K, and relaxed it. r²SCAN in our DFT code at 500 eV (PAW, Γ point, dipole correction) then relaxed it for up to 12 steps, towards 0.12 eV/Å. Atoms tagged 0 stayed where the potentials put them, and those tagged 2 moved as one body. The undoped stacks' and crystalline oxides' values were calculated beforehand in our DFT code, with the same PAW files. A threshold shift is the vacuum step of a blank, which is the same stack with a layer of HfO₂, less this stack's. The learned potential is poor for open 4f shells, so it melted Lu in place of Tm, and only the DFT relaxation tells the two apart. There Tm is trivalent, with its 4f electrons held in the core, so their levels are left out of the gap.", "check_against_measurements": "This method missed its check: for six elements, differences between mean shifts were 0.32 V off, where 0.25 was allowed and predicting no change gives 0.44. That supports a large change's direction, and not its size. The other quantities are unchecked. No measured shift was compared for Be. No measured shift was compared for Tm.", "limits": "There is no silicon channel, gate metal or fixed charge, and the layer was put at the interface by hand. The potentials have no explicit long-range electrostatics. PET-MAD's energies favour large dipoles more than r²SCAN's do, so it probably exaggerates differences between layers. The slab's free faces can set its gap. The melt's height is fixed by an assumed volume for each oxide, which the added thickness mostly repeats.", "note": "This is one small glass. Its step scatters from glass to glass by 0.6 to 1.2 V, depending on the layer, so only the mean of many is a prediction. A state's shares are as our DFT code divides it among the atoms, and another division would give other shares.", "caution": "Some of these results are doubtful; see the notes after them.", "zero_of_the_shifts": "The blank only adds HfO₂ to HfO₂, which should shift nothing, yet its vacuum step lies 0.26 ± 0.05 V from that of the stack with no layer, for an unknown cause. So the zero of these shifts is unsure by about that much, and those from the blank were mostly more negative than the measured ones. This layer's mean shift is negative from the blank and positive from the stack with no layer, so the calculation doesn't show which way it moves a threshold.", "threshold_shift_of_all_cells_V": {"mean": -0.06, "standard_error": 0.083, "cells": 127, "mean_from_the_stack_with_no_layer": 0.203}, "r2SCAN": {"vacuum_step_hafnia_less_silica_eV": -2.365, "slab_gap_eV": 3.805, "highest_filled_state_shares": {"O": 0.95, "Si": 0.03, "Hf": 0.0, "Tm": 0.02, "Be": 0.0}, "lowest_empty_state_shares": {"O": 0.39, "Si": 0.0, "Hf": 0.61, "Tm": 0.0, "Be": 0.0}, "threshold_shift_V": 0.588, "largest_force_left_eV_per_angstrom": 0.155, "dopants": {"Be": {"effective_coordination_number": 3.64, "oxygen_bond_angstrom": 1.615, "share_of_its_oxygens_on_Si": 0.6, "share_of_its_oxygens_on_Hf": 0.6}, "Tm": {"effective_coordination_number": 5.22, "oxygen_bond_angstrom": 2.24, "share_of_its_oxygens_on_Si": 0.53, "share_of_its_oxygens_on_Hf": 0.53}}, "Si_O_Si_bridges": 39, "oxygens_on_one_Si": 18, "O_O_bonds": 0}, "structure_from_the_learned_potentials": {"cell_angstrom": [10.5, 10.5, 29.0], "elements": "O O Si O Si Si Si O O O O Si O O O O O O O Si O Si O Si O Si Si O O Si O Si O O O O O Si O O Si O Si Si O O Si O O O O Si Si O O O Si O Si O O O O O O O O Si O Si Si O O O O O Hf O O Hf Hf Hf O O Hf O O O O O Hf O O Hf Hf Hf Hf O O O O O Hf O Hf O O O Hf O O O O O O O Hf Hf Hf Hf Hf O Hf Hf O O O O O O Hf O O Hf O O O Hf O O Hf O O O O O Tm O O Be O O O Tm O Be Be Tm O Be Tm O", "tags": "101011100100100101101010100100100100001110111010000001001110011101100010112121111111211222211212121111211221211222221111112121111111211112211111111111111111111111", "positions_angstrom": [[3.492, 1.226, 10.154], [4.858, 1.587, 7.8], [5.244, 7.166, 9.612], [4.294, 5.002, 6.878], [2.739, 2.5, 13.82], [3.972, 0.868, 11.656], [0.456, 9.917, 16.79], [9.667, 4.363, 6.283], [8.791, 8.791, 8.426], [3.574, 2.801, 15.168], [9.619, 6.216, 7.946], [8.195, 3.984, 6.903], [4.884, 6.426, 10.987], [8.882, 0.385, 5.331], [7.023, 5.058, 6.547], [0.206, 0.786, 12.051], [2.601, 3.229, 6.067], [3.249, 10.202, 12.459], [9.414, 2.714, 10.665], [2.325, 1.642, 6.168], [3.065, 4.662, 18.888], [7.65, 1.052, 6.177], [1.266, 9.246, 13.603], [9.894, 7.629, 8.682], [4.804, 5.442, 13.462], [5.708, 5.776, 7.135], [1.197, 8.036, 6.407], [0.248, 5.223, 11.804], [0.794, 8.129, 8.004], [0.125, 5.529, 6.852], [6.119, 8.458, 9.992], [8.999, 10.402, 8.432], [2.305, 1.253, 7.771], [7.251, 8.452, 13.159], [0.942, 1.291, 5.425], [7.701, 0.554, 7.729], [5.988, 5.991, 8.723], [3.509, 1.893, 8.677], [3.503, 7.704, 12.822], [8.6, 6.403, 12.51], [4.057, 6.261, 12.341], [0.524, 9.231, 5.554], [7.952, 7.151, 13.757], [2.842, 8.985, 13.532], [1.621, 3.696, 13.551], [8.339, 3.732, 8.5], [1.488, 5.163, 12.805], [3.242, 3.494, 8.687], [4.696, 9.592, 7.243], [5.389, 7.23, 6.473], [7.774, 2.646, 6.124], [4.857, 0.524, 6.542], [4.173, 8.086, 7.151], [8.6, 5.234, 10.338], [3.883, 7.493, 8.645], [3.593, 0.827, 5.558], [8.226, 3.704, 10.1], [5.586, 7.9, 17.03], [9.532, 6.112, 11.247], [1.544, 5.079, 7.512], [6.196, 0.616, 5.644], [6.86, 3.331, 10.838], [6.385, 3.583, 14.437], [9.976, 7.383, 10.31], [0.556, 6.672, 5.786], [8.977, 0.199, 10.044], [2.766, 5.381, 11.893], [10.387, 0.167, 5.911], [2.803, 8.039, 6.29], [2.924, 4.26, 7.282], [9.384, 1.233, 11.323], [10.269, 0.291, 7.522], [5.112, 2.851, 20.398], [8.538, 0.95, 20.875], [6.164, 4.585, 21.845], [2.298, 6.742, 16.985], [1.889, 6.331, 22.822], [5.113, 6.331, 20.358], [2.626, 2.9, 20.941], [1.622, 6.339, 19.023], [6.836, 6.285, 16.851], [4.002, 1.423, 16.937], [1.335, 6.241, 14.0], [8.551, 8.069, 20.84], [9.574, 1.083, 22.6], [7.859, 2.864, 19.367], [3.156, 1.105, 19.093], [6.162, 1.085, 21.852], [8.36, 2.832, 22.946], [3.219, 8.083, 22.783], [7.052, 6.337, 21.227], [10.095, 9.898, 18.221], [3.149, 8.171, 19.032], [1.889, 9.829, 22.825], [4.172, 8.071, 20.93], [7.052, 2.834, 21.227], [1.577, 2.835, 19.09], [8.358, 6.327, 22.942], [7.668, 6.353, 19.058], [0.604, 8.074, 19.576], [2.164, 2.523, 17.196], [4.709, 10.118, 17.558], [9.576, 4.583, 22.587], [10.389, 0.656, 16.015], [6.877, 2.789, 16.174], [3.215, 1.081, 22.773], [0.138, 2.825, 21.883], [7.914, 1.117, 17.279], [7.052, 9.835, 21.23], [8.587, 4.72, 20.834], [2.611, 6.34, 20.914], [8.358, 9.829, 22.953], [0.137, 6.33, 21.886], [0.136, 9.829, 21.895], [6.162, 8.085, 21.854], [0.849, 4.578, 23.659], [4.121, 4.585, 20.886], [4.172, 1.107, 20.923], [6.744, 9.863, 17.047], [9.083, 4.555, 18.801], [0.534, 6.509, 15.745], [9.214, 7.287, 14.805], [9.574, 8.083, 22.595], [9.086, 7.997, 18.858], [3.217, 4.585, 22.771], [2.002, 9.964, 17.283], [3.459, 9.003, 15.064], [2.685, 9.82, 21.018], [0.594, 1.127, 19.694], [7.835, 4.49, 17.105], [3.684, 8.451, 16.971], [5.109, 9.834, 20.438], [0.849, 1.083, 23.669], [9.066, 1.228, 18.924], [8.086, 8.031, 17.049], [6.997, 6.255, 14.765], [0.903, 4.643, 16.183], [1.888, 2.83, 22.82], [0.848, 8.077, 23.667], [8.169, 9.879, 15.511], [1.616, 9.892, 19.351], [0.573, 4.625, 19.536], [10.09, 2.817, 18.049], [5.221, 5.316, 16.199], [8.707, 2.321, 15.239], [5.558, 0.611, 11.72], [6.462, 2.422, 12.603], [5.055, 2.941, 17.423], [0.094, 8.51, 16.197], [8.964, 8.539, 15.745], [3.799, 2.242, 12.589], [8.066, 1.026, 12.264], [10.115, 6.354, 17.95], [3.346, 4.462, 16.695], [7.581, 9.735, 19.073], [8.779, 0.813, 15.759], [5.776, 5.113, 14.557], [0.332, 2.706, 15.614], [5.831, 1.002, 15.868], [1.001, 0.216, 13.206], [7.053, 9.605, 11.455], [1.685, 1.328, 14.185]]}, "structure_after_r2SCAN": {"cell_angstrom": [10.5, 10.5, 29.0], "elements": "O O Si O Si Si Si O O O O Si O O O O O O O Si O Si O Si O Si Si O O Si O Si O O O O O Si O O Si O Si Si O O Si O O O O Si Si O O O Si O Si O O O O O O O O Si O Si Si O O O O O Hf O O Hf Hf Hf O O Hf O O O O O Hf O O Hf Hf Hf Hf O O O O O Hf O Hf O O O Hf O O O O O O O Hf Hf Hf Hf Hf O Hf Hf O O O O O O Hf O O Hf O O O Hf O O Hf O O O O O Tm O O Be O O O Tm O Be Be Tm O Be Tm O", "tags": "101011100100100101101010100100100100001110111010000001001110011101100010112121111111211222211212121111211221211222221111112121111111211112211111111111111111111111", "positions_angstrom": [[3.586, 1.255, 10.133], [4.858, 1.587, 7.8], [5.275, 7.218, 9.575], [4.294, 5.002, 6.878], [2.694, 3.019, 13.623], [3.972, 1.257, 11.68], [0.321, 10.68, 16.371], [9.667, 4.363, 6.283], [8.791, 8.791, 8.426], [3.599, 3.505, 14.86], [9.619, 6.216, 7.946], [8.195, 3.984, 6.903], [5.022, 6.592, 11.06], [8.882, 0.385, 5.331], [7.023, 5.058, 6.547], [0.36, 1.012, 11.946], [2.601, 3.229, 6.067], [3.006, 10.726, 12.462], [9.416, 2.846, 10.645], [2.325, 1.642, 6.168], [2.944, 5.464, 18.436], [7.65, 1.052, 6.177], [1.308, 9.57, 13.728], [9.894, 7.629, 8.682], [4.267, 6.118, 13.664], [5.708, 5.776, 7.135], [1.197, 8.036, 6.407], [0.136, 5.232, 11.522], [0.794, 8.129, 8.004], [0.125, 5.529, 6.852], [6.084, 8.583, 9.805], [8.999, 10.402, 8.432], [2.305, 1.253, 7.771], [7.293, 8.736, 12.639], [0.942, 1.291, 5.425], [7.701, 0.554, 7.729], [5.988, 5.991, 8.723], [3.509, 1.893, 8.677], [3.359, 8.197, 12.313], [8.634, 6.452, 12.566], [3.902, 6.665, 12.202], [0.524, 9.231, 5.554], [7.882, 7.537, 13.464], [2.856, 9.33, 13.329], [1.541, 4.191, 13.417], [8.339, 3.732, 8.5], [1.376, 5.534, 12.465], [3.242, 3.494, 8.687], [4.696, 9.592, 7.243], [5.389, 7.23, 6.473], [7.774, 2.646, 6.124], [4.857, 0.524, 6.542], [4.173, 8.086, 7.151], [8.312, 5.318, 10.352], [3.883, 7.493, 8.645], [3.593, 0.827, 5.558], [8.139, 3.736, 10.098], [5.507, 8.614, 16.917], [9.366, 6.156, 11.164], [1.544, 5.079, 7.512], [6.196, 0.616, 5.644], [6.855, 3.239, 10.905], [6.231, 4.319, 14.205], [9.89, 7.43, 10.301], [0.556, 6.672, 5.786], [9.029, 0.298, 10.012], [2.694, 5.744, 11.606], [10.387, 0.167, 5.911], [2.803, 8.039, 6.29], [2.924, 4.26, 7.282], [9.48, 1.356, 11.279], [10.269, 0.291, 7.522], [5.007, 3.671, 19.987], [8.432, 1.782, 20.46], [6.059, 5.406, 21.417], [2.192, 7.502, 16.568], [1.784, 7.152, 22.394], [5.006, 7.15, 19.937], [2.534, 3.703, 20.516], [1.498, 7.136, 18.606], [6.746, 7.028, 16.604], [3.876, 2.194, 16.545], [1.125, 6.798, 13.436], [8.454, 8.88, 20.409], [9.469, 1.903, 22.172], [7.744, 3.663, 18.929], [3.037, 1.894, 18.649], [6.057, 1.905, 21.424], [8.255, 3.653, 22.518], [3.114, 8.904, 22.355], [6.947, 7.158, 20.799], [10.012, 10.738, 17.847], [3.027, 8.954, 18.662], [1.784, 10.649, 22.398], [4.068, 8.892, 20.517], [6.948, 3.654, 20.799], [1.483, 3.646, 18.67], [8.253, 7.147, 22.514], [7.566, 7.122, 18.672], [0.519, 8.904, 19.178], [2.029, 3.371, 16.759], [4.592, 10.882, 17.076], [9.471, 5.404, 22.159], [10.195, 1.4, 15.602], [6.717, 3.593, 15.951], [3.11, 1.901, 22.345], [0.033, 3.645, 21.456], [7.818, 1.893, 16.844], [6.948, 10.655, 20.802], [8.478, 5.508, 20.422], [2.503, 7.135, 20.496], [8.253, 10.649, 22.525], [0.032, 7.151, 21.458], [0.031, 10.649, 21.467], [6.057, 8.905, 21.426], [0.744, 5.398, 23.232], [4.009, 5.407, 20.454], [4.068, 1.928, 20.503], [6.625, 10.632, 16.657], [9.022, 5.36, 18.401], [0.492, 7.368, 15.18], [9.072, 7.94, 14.522], [9.47, 8.904, 22.168], [9.034, 8.813, 18.441], [3.112, 5.405, 22.344], [1.883, 10.696, 16.824], [3.707, 9.305, 14.7], [2.583, 10.652, 20.595], [0.49, 1.957, 19.303], [7.849, 5.258, 16.696], [3.643, 9.141, 16.667], [5.005, 10.654, 20.007], [0.744, 1.904, 23.241], [8.961, 2.026, 18.51], [7.946, 8.816, 16.69], [6.782, 6.927, 14.506], [0.675, 5.507, 15.743], [1.783, 3.65, 22.392], [0.743, 8.898, 23.239], [7.974, 10.584, 15.076], [1.515, 10.724, 18.918], [0.486, 5.394, 19.16], [9.993, 3.606, 17.599], [5.18, 5.946, 16.105], [8.436, 2.942, 14.639], [5.508, 0.902, 11.947], [6.767, 2.554, 12.891], [5.014, 3.567, 17.166], [-0.153, 9.241, 15.95], [8.782, 9.256, 15.384], [3.643, 2.714, 12.348], [8.196, 1.083, 12.222], [10.014, 7.142, 17.66], [3.159, 5.296, 16.191], [7.486, 10.588, 18.68], [8.603, 1.514, 15.293], [5.585, 5.772, 14.4], [0.134, 3.49, 15.261], [5.755, 1.766, 15.392], [1.244, 0.595, 13.113], [6.961, 9.994, 11.093], [1.739, 1.823, 14.122]]}, "notes_on_the_results": {"known_limit": "Where our DFT code holds a lanthanide's 4f shell in the core, it uses pslibrary's PAW files with an added f projector. That projector was set by agreement with VASP, so a repeat in VASP isn't wholly independent. "}, "run_times": ["melt and quench of 2 cells with the learned potential PET-MAD, 64 runs (162 atoms): 2,083 to 5,245 s each on 4 vCPUs (AMD EPYC, Intel Xeon).", "r²SCAN relaxation in our DFT code, 128 runs (162 atoms): 116 to 1,040 s each on 16 vCPUs (AMD EPYC, Intel Xeon).", "HSE06 single point in our DFT code, 4 runs (162 atoms): 441 to 1,067 s each on 16 vCPUs (AMD EPYC, Intel Xeon)."]}